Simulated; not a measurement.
{"formula": "MgZrMn2Ge2", "space_group": "P4mm", "property": "magnetic ground state among collinear orders", "method": {"name": "r²SCAN", "program": "dft", "known_error": "On metals of V to Ni other than oxides and halides in our tests, it told rightly whether a magnet has a net moment or is an antiferromagnet in 82 of 96, made strong magnets' net moments 14% too large on average, and gave moments to 13 of 22 that have no magnetic order. Its competing phases and elements may have used any of our builds. Put on one zero, their energies agreed within 0.13 meV per atom in nine of ten, but about one magnetic run in fifty ended in another state."}, "notes": ["The moments are spins alone, and a site's is that within a sphere whose radius is about 0.4 of its atom's shortest bond.", "A label such as Ge2 counts that element's sites, in the structure's order.", "Plain r²SCAN's moments in the antiferromagnetic metals that we tested were about right where the measured ones are large, but 1 to 2 μB too high where those are about 2 μB or less. Plain r²SCAN also gives moments, small or large, to many metals that have no magnetic order.", "r²SCAN's large moments on Mn made several metals' volumes over 5% too large in our tests."], "caution": "Some of these results are doubtful; see the notes after them.", "structure": {"cell": {"a": 3.905, "c": 6.804}, "sites": [["Mg", "1a", 0, 0, 0], ["Zr", "1b", 0.5, 0.5, 0.3183], ["Mn", "2c", 0.5, 0, 0.6623], ["Ge", "1a", 0, 0, 0.4058], ["Ge", "1b", 0.5, 0.5, 0.9104]], "relaxed_in": "r²SCAN", "starting_structure": "a calculated one from the Open Quantum Materials Database"}, "values": {"magnetic_order": "antiferromagnetic", "kind_of_order_is_decided_in_this_method": true, "net_moment_μB_per_formula_unit": 0.0, "site_moments_μB": {"Mg": [0.04, -0.04], "Zr": [0.18, -0.18], "Mn": [3.52, -3.52], "Ge2": [0.13, -0.13]}, "list_of_orders": [{"order": "the ground state's order (spins opposed in none of the Mn–Mn pairs at 2.76 Å, none at 3.91 Å and all at 6.79 Å)", "energy_meV_per_magnetic_atom": -46}, {"order": "spins opposed in all of the Mn–Mn pairs at 2.76 Å, none at 3.91 Å and all at 6.79 Å", "energy_meV_per_magnetic_atom": -33}, {"order": "spins opposed in half of the Mn–Mn pairs at 2.76 Å, half at 3.91 Å and none at 6.79 Å", "energy_meV_per_magnetic_atom": -17.7}, {"order": "spins opposed in half of the Mn–Mn pairs at 2.76 Å, half at 3.91 Å and all at 6.79 Å", "energy_meV_per_magnetic_atom": -5.9}, {"order": "parallel spins", "energy_meV_per_magnetic_atom": 0}]}, "ground_state": {"method": "r²SCAN", "program": "dft", "energy_above_hull_meV_per_atom": 70}, "notes_on_the_results": {"notes": ["By their coarse meshes of k-points, the list's energies can be several meV off.", "Spins are parallel out to 6.17 Å, and opposed in all of the Mn–Mn pairs at 6.80 Å and in all at 7.34 Å. The spins form alternating (001) layers, 6.8 Å apart.", "This is the lowest state found from eight collinear starts. The list's distances and energies, per Mn, are from rougher runs with fewer k-points, on the structure relaxed from parallel spins. With the two compared states relaxed and with the full k-points, this state lies 47 meV per Mn below parallel spins. The list leaves out further states, from −1.3 up."]}}